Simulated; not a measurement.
{"guest": "Pt", "face": "Ir(100)", "about": "Pt in place of Ir, from the face inwards. That bears on whether it gathers at the face of a growing film of Ir, or is buried in it. The real clean face rebuilds into a denser layer, for which this cell has no room.", "method": "Plane-wave PAW DFT in VASP 6.6.1, with its usual datasets at 450 eV. rev-vdW-DF2 made the structures, from the proposals of the learned potential PET-MAD. RPBE, BEEF-vdW and r²SCAN+rVV10 are single points on those, with all lengths scaled to each one's own lattice. The face is an ideal one, in a small cell with no other defect, and energies are electronic unless they say otherwise. The slab is Ir48, 9.6 Å thick with its lowest 16 atoms held, in a cell of 0.60 nm² by 23.2 Å. Its k-mesh is 3×3 for structures and 5×5 for energies, which are extrapolated from a Gaussian smearing of 0.2 eV, and have a dipole correction. The slab's runs have no spin, and each state was tested for a magnet from one start in rev-vdW-DF2. Against rev-vdW-DF2's, lengths are +0.7% in RPBE, +0.6% in BEEF-vdW, -0.4% in r²SCAN+rVV10. The guest is counted from solid Pt, and the atom that it replaces from solid Ir.", "search": "One Ir atom was replaced in each of 3 of its planes. At each site, PET-MAD relaxed 32 starts up to 1.5 Å off the site, and DFT the lowest one or two that stayed within 2.4 Å of it and left the other atoms on theirs. Any structure in which whole planes of the film had slid was set aside, even if lower, since these values are for the unfaulted film. The guest may be lower between the atoms, on top of the face, or where a neighbour has filled the site, none of which is sought here, and nor is any barrier.", "known_errors": ["Our check against measurements, mostly quoted ones, had only lone atoms in pure metals, with no halogen and only two on a lattice site. It added the interstitials' zero-point energies. For the deepest H's energy against the enthalpy of solution in the bulk, in 14 cases (H), rev-vdW-DF2 was off by a mean 0.11 eV (24% of their mean size), and by 21% in the changes between them, which met our mark. The first figure is 42% in RPBE, 52% in BEEF-vdW and 23% in r²SCAN+rVV10. For the face's state against the deepest, beside the enthalpy of segregation, in 15 cases (C, S, Si and H), rev-vdW-DF2 was off by a mean 0.29 eV (23% of their mean size), and by 56% in the changes between them, which missed our mark. The first figure is 25% in RPBE, 25% in BEEF-vdW and 30% in r²SCAN+rVV10. Those on a lattice site were off by 0.70 eV (50%) and 0.75 eV (79%), against measurements that we had marked beforehand as weak.", "In random samples, the differences between a case's states and tops moved by a mean 0.01 eV (1% of their mean size) and at most 0.10 eV, in 174 cases, with two more k-points each way in rev-vdW-DF2. Lone atoms' formation energies then moved by a mean 0.01 eV (1% of their mean size) and at most 0.14 eV, in 171 cases. The Bader charges' grid wasn't tested.", "Our DFT code, a second code with its own datasets, differed on the energies between states and tops by a mean 0.02 eV (1% of their mean size) and at most 0.14 eV, in 122 cases, and in r²SCAN+rVV10 by a mean 0.02 eV (1% of their mean size) and at most 0.15 eV, in 122 cases. It didn't repeat the formation energies.", "On lattice sites, a larger slab moved those differences in rev-vdW-DF2 by a mean 0.11 eV (13% of their mean size) and at most 0.53 eV, in 18 cases, and the formation energies by a mean 0.09 eV (5% of their mean size) and at most 0.59 eV, in 20 cases.", "Between the atoms, a larger slab moved those differences in rev-vdW-DF2 by a mean 0.08 eV (4% of their mean size) and at most 0.37 eV, in 9 cases, and the formation energies by a mean 0.05 eV (4% of their mean size) and at most 0.20 eV, in 9 cases.", "With three times the starts, on the same potential, 1 of 119 states and 1 of 15 tops were new or over 0.05 eV lower."], "sites": [{"site_under_the_outermost_atoms_Å": 0.0, "the_guest_lies": "in the site", "formation_energy_eV": {"rev-vdW-DF2": -0.48, "RPBE": -0.47, "BEEF-vdW": -0.47, "r²SCAN+rVV10": -0.5, "range": "0.03 eV, 6% of their mean size", "signs": "agree"}, "energy_over_that_at_3.8_Å_eV": {"rev-vdW-DF2": -0.65, "RPBE": -0.65, "BEEF-vdW": -0.67, "r²SCAN+rVV10": -0.68, "range": "0.03 eV, 5% of their mean size", "signs": "agree"}, "in_rev-vdW-DF2": {"move_off_the_site_Å": 0.09, "height_over_the_clean_face's_outermost_atoms_Å": 0.09, "nearest_neighbours_Å": {"Ir": [2.73, 2.73, 2.73, 2.73, 2.76, 2.76, 2.76, 2.76]}, "bader_charge_e": -0.19, "largest_move_of_a_film_atom_Å": 0.03, "it_and_its_neighbours_Å": "Pt 0.00 0.00 0.09; Ir 0.00 -1.94 -1.83; Ir -1.94 0.00 -1.83; Ir 1.94 0.00 -1.83; Ir 0.00 1.94 -1.83; Ir -1.95 -1.95 0.00; Ir 1.95 -1.95 0.00; Ir -1.95 1.95 0.00; Ir 1.95 1.95 0.00"}}, {"site_under_the_outermost_atoms_Å": 1.8, "the_guest_lies": "in the site", "formation_energy_eV": {"rev-vdW-DF2": 0.34, "RPBE": 0.35, "BEEF-vdW": 0.36, "r²SCAN+rVV10": 0.35, "range": "0.02 eV, 6% of their mean size", "signs": "agree"}, "energy_over_that_at_3.8_Å_eV": {"rev-vdW-DF2": 0.16, "RPBE": 0.17, "BEEF-vdW": 0.16, "r²SCAN+rVV10": 0.18, "range": "0.02 eV, 12% of their mean size", "signs": "agree"}, "in_rev-vdW-DF2": {"move_off_the_site_Å": 0.02, "height_over_the_clean_face's_outermost_atoms_Å": -1.85, "nearest_neighbours_Å": {"Ir": [2.68, 2.68, 2.68, 2.68, 2.74, 2.74, 2.74, 2.74, 2.75, 2.75, 2.75, 2.75]}, "bader_charge_e": -0.08, "largest_move_of_a_film_atom_Å": 0.03, "it_and_its_neighbours_Å": "Pt 0.00 0.00 -1.85; Ir -1.93 0.00 0.01; Ir 0.00 1.93 0.01; Ir 0.00 -1.93 0.01; Ir 1.93 0.00 0.01; Ir 0.00 -1.94 -3.77; Ir 1.94 0.00 -3.77; Ir 0.00 1.94 -3.77; Ir -1.94 0.00 -3.77; Ir 1.94 1.94 -1.82; Ir -1.94 -1.94 -1.82; Ir 1.94 -1.94 -1.82; Ir -1.94 1.94 -1.82"}}, {"site_under_the_outermost_atoms_Å": 3.8, "the_guest_lies": "in the site", "formation_energy_eV": {"rev-vdW-DF2": 0.17, "RPBE": 0.18, "BEEF-vdW": 0.2, "r²SCAN+rVV10": 0.18, "range": "0.03 eV, 16% of their mean size", "signs": "agree"}, "in_rev-vdW-DF2": {"move_off_the_site_Å": 0.01, "height_over_the_clean_face's_outermost_atoms_Å": -3.76, "nearest_neighbours_Å": {"Ir": [2.75, 2.75, 2.75, 2.75, 2.75, 2.75, 2.75, 2.75, 2.75, 2.76, 2.76, 2.76]}, "bader_charge_e": -0.16, "largest_move_of_a_film_atom_Å": 0.02, "it_and_its_neighbours_Å": "Pt 0.00 0.00 -3.76; Ir -1.94 1.94 -3.77; Ir -1.94 -1.94 -3.77; Ir 1.94 -1.94 -3.77; Ir 1.94 1.94 -3.77; Ir -1.94 0.00 -1.81; Ir 0.00 -1.94 -1.81; Ir 0.00 1.94 -1.81; Ir 1.94 0.00 -1.81; Ir 1.94 0.00 -5.71; Ir 0.00 -1.94 -5.71; Ir 0.00 1.94 -5.71; Ir -1.94 0.00 -5.71"}}], "run_times": ["rev-vdW-DF2 single points on a crystal at several volumes in VASP, 2 runs (1 atoms): 353 to 359 s each on 16 vCPUs (AMD EPYC, Intel Xeon).", "RPBE single points on a crystal at several volumes in VASP, 2 runs (1 atoms): 21 to 35 s each on 16 vCPUs (AMD EPYC).", "BEEF-vdW single points on a crystal at several volumes in VASP, 2 runs (1 atoms): 226 to 467 s each on 16 vCPUs (AMD EPYC, Intel Xeon).", "r²SCAN+rVV10 single points on a crystal at several volumes in VASP, 2 runs (1 atoms): 80 to 132 s each on 16 vCPUs (AMD EPYC).", "a search with the learned potential PET-MAD, 4 runs (48 atoms): 39 to 50 s each on 16 vCPUs (AMD EPYC).", "rev-vdW-DF2 relaxation of a slab in VASP, with the learned potential PET-MAD choosing the steps, 5 runs (48 atoms): 438 to 837 s each on 16 vCPUs (AMD EPYC).", "rev-vdW-DF2 single point on a slab in VASP, with Bader's charges by critic2, 4 runs (48 atoms): 412 to 583 s each on 16 vCPUs (AMD EPYC).", "RPBE, BEEF-vdW and r²SCAN+rVV10 single points on a slab in VASP, 4 runs (48 atoms): 1,836 to 3,260 s each on 16 vCPUs (AMD EPYC, Intel Xeon).", "rev-vdW-DF2 test for spin in VASP, 4 runs (48 atoms): 1,012 to 1,281 s each on 16 vCPUs (AMD EPYC)."]}